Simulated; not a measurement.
{"formula": "CuAs2O4", "space_group": "P4_2/mbc", "property": "the optical frequencies, with the atoms that move in each", "method": {"name": "lattice dynamics at Γ, starting from the crystal as relaxed in r²SCAN", "program": "our DFT code", "run_in": "r²SCAN", "as_run": ["Our DFT code calculated the vibrations at Γ from displacements in r²SCAN, for the relaxed crystal, in its magnetic order."], "in_general": "The harmonic frequencies at the zone centre of the primitive cell are calculated in the ground state's own method and magnetic order, for a metal or an insulator. They leave out the longitudinal shift, anharmonicity and the rest of the zone, so they can't show that a crystal is stable. Against 15 or more crystals' measurements, r²SCAN's and HSE06's highest frequency was typically 2 or 3% off, more if soft. Our DFT code gives the force constants, or VASP the forces on displaced atoms, from which our own scripts take them. The scripts impose the crystal's symmetry and the acoustic sum rule, and find the modes."}, "notes": ["Our DFT code calculated the vibrations at Γ from displacements in r²SCAN, for the relaxed crystal, in its magnetic order."], "structure": {"cell": {"a": 8.683, "c": 5.543}, "sites": [["Cu", "4d", 0, 0.5, 0.25], ["As", "8h", 0.1587, 0.2035, 0], ["O", "8g", 0.2047, 0.7047, 0.25], ["O", "8h", 0.1222, 0.4039, 0]], "relaxed_in": "r²SCAN", "starting_structure": "a measured one from the Crystallography Open Database"}, "values": {"lowest_optical_vibration_at_Γ_in_cm⁻¹": 32, "highest_vibration_at_Γ_without_the_longitudinal_shift_in_cm⁻¹": 784}, "notes_on_the_results": {"notes": ["Optical vibrations at Γ in cm⁻¹, each with the element that has the largest share of its kinetic energy: 32 (72% As), 50 (×2, 65% As), 57 (67% O), 61 (75% As), 66 (73% As), 67 (×2, 48% As), 79 (×2, 46% As), 84 (58% O), 102 (×2, 81% Cu), 116 (68% As), 122 (×2, 88% O), 131 (×2, 55% O), 132 (73% As), 134 (71% As), 135 (70% As), 165 (52% O), 172 (57% O), 175 (×2, 62% As), 184 (55% As), 190 (×2, 62% Cu), 201 (64% As), 222 (57% O), 235 (55% O), 248 (72% As), 250 (×2, 35% O), 260 (80% As), 269 (×2, 64% O), 270 (×2, 55% As), 305 (59% O), 327 (51% O), 374 (56% O), 380 (×2, 82% O), 397 (62% O), 401 (×2, 98% O), 412 (×2, 43% O), 422 (46% O), 430 (72% O), 438 (54% O), 444 (×2, 74% O), 459 (81% O), 485 (86% O), 487 (85% O), 487 (×2, 86% O), 491 (80% O), 501 (×2, 77% O), 510 (78% O), 511 (76% O), 531 (82% O), 562 (99% O), 566 (×2, 93% O), 575 (100% O), 588 (×2, 89% O), 623 (90% O), 641 (92% O), 705 (×2, 89% O), 749 (×2, 90% O), 753 (91% O), 762 (91% O), 782 (90% O), 784 (90% O). In a polar crystal these are the transverse frequencies.", "Each element's frequency in cm⁻¹, if one of its atoms moved in every primitive cell, all in step, with the other atoms held, as a root mean square over sites and directions: Cu 251, As 281 and O 475. The root mean square of all the frequencies at Γ, with the three acoustic ones as zero, is 401 cm⁻¹."]}, "run_times": {"this_calculation": ["Our DFT code, r²SCAN finite-difference Γ-point phonons with their ground state (28 atoms, 45 k-points, spin-polarised): 12 min on 16 vCPUs (Intel Xeon)."]}}